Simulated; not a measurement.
{"material": "amorphous Al₀.₉Mg₀.₁O₀.₈₈N₀.₃₈ on GaN", "family": "amorphous insulators on GaN and silicon carbide", "design": {"channel": "GaN", "host": "Al", "guest": "Mg", "share": 0.1, "nitrogen": 0.3}, "what": "band alignment of amorphous Al₀.₉Mg₀.₁O₀.₈₈N₀.₃₈ on GaN(0001)", "method": "The line-up is the mean of 10 stacks in r²SCAN, and the insulator's edges are the median of 6 vibrating cells in dielectric-dependent PBE0. All were quenched with the learned potential PET-MAD. The channel's edges are HSE06's, with spin–orbit coupling. The code is our DFT code, but for the channel's lattice and spin–orbit shift and the permittivity, which are VASP's. The interfaces are abrupt, with no interlayer. A stack has a gap if r²SCAN gives it over 0.3 eV at its one k-point. The others are averaged in, and the barriers are unsound if they are the majority. The optical permittivity is from r²SCAN in VASP.", "check_against_measurements": {"summary": "Barriers for holes were compared with 18 photoemission values from three groups, mostly of simple oxides on GaN. A change of insulator within one group's values was 0.63 eV off, against 1.03 eV for predicting no change, but among the metal oxides alone it was hardly better than predicting no change. Barriers for electrons failed the same check (1.6 eV off, no better than no change), and oxynitrides, the interface's own dipole and the other properties are unchecked.", "properties": {"barrier for holes": {"bar": "missed, with an error in a change of 0.63 eV, where 0.5 was allowed and predicting no change gives 1.03", "least_change_taken_as_resolved": "0.65 eV"}}, "failed": {"barrier for electrons": "an error in a change of 1.63 eV, against a bar of 0.50 and 1.60 for predicting no change"}}, "known_limit": "Against 12 measured cases on GaN and SiC, ten of this method's conduction edges were within about 0.8 eV, as often high as low. MgO's was about 3 eV too low, and that of an oxide of Al and Ti 1.5 eV too high. So a change in the barrier for electrons between insulators was no better than predicting none.", "caveats": ["By our own rule, a cell is partly crystallised if its cations' strongest Bragg peak is over half a perfect crystal's. Glassy ones have 0.15 to 0.4 of it, and some lie between.", "The hybrid's gaps of these glasses can miss those of real films by about 2 eV either way. Silica's is 9.9 eV against a measured 8.9 (Afanas'ev and Stesmans, 2000), and MgO's barriers on GaN are 2.3 eV for holes and 0.1 for electrons, against a measured 1.2 and 2.8 (Supardan and colleagues, 2019)."], "against_photoemission": "This very pair wasn't compared. In the check's Al₂O₃ on GaN, the insulator's conduction edge over the channel's valence edge is 0.13 eV above the median of 3 series of measurements (whose values span 0.8 eV), and the barrier for holes is within 0.1 eV of the median of 2 series of measurements (whose values span 0.8 eV). Nitrogen moves the valence edge, and this design may miss by another amount.", "percent_of_stacks_with_a_gap": 70.0, "channel_gap_ev": 3.154, "values": {"electron_barrier_ev": 2.047, "hole_barrier_ev": 0.302, "insulator_gap_ev": 5.503}, "standard_errors_of_sampling": {"electron_barrier_ev": 0.209, "hole_barrier_ev": 0.227, "insulator_gap_ev": 0.095}, "partly_crystallised_but_counted_with_the_rest": {"stacks": "0 of 10", "cells_of_the_glass": "0 of 6"}, "definitions": "The barrier for holes is the channel's valence edge less the insulator's, and that for electrons is the insulator's conduction edge less the channel's. By our own rule, the glass's valence edge passes over one filled level for every 20 anions, which in oxides usually puts it 0.2 to 0.7 eV under the highest, and with nitrogen can put it further. Its conduction edge passes over up to as many empty levels that are spread over fewer than ten atoms.", "run_times": ["r²SCAN and HSE06 on the channel's crystal in our DFT code (4 atoms): 11 s on 16 vCPUs (Intel Xeon).", "melt, quench and vibrations of the glass with PET-MAD, 6 runs (131 atoms): 2,316 to 3,597 s each on 4 vCPUs (AMD EPYC).", "r²SCAN relaxation of the glass in our DFT code, 6 runs (131 atoms): 83 to 249 s each on 16 vCPUs (AMD EPYC, Intel Xeon).", "levels of the glass in our DFT code, once with HSE06 and twice with dielectric-dependent PBE0, 6 runs (131 atoms): 194 to 344 s each on 16 vCPUs (AMD EPYC, Intel Xeon).", "melt and quench of the insulator on the channel with PET-MAD, 10 runs (314 atoms): 769 to 3,253 s each on 16 vCPUs (AMD EPYC, Intel Xeon).", "r²SCAN relaxation of the stack in our DFT code, 10 runs (404 atoms): 302 to 786 s each on 16 vCPUs (AMD EPYC, Intel Xeon)."]}